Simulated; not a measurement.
{"formula": "C11H7NO2", "space_group": "P-1", "property": "refractive index and optical absorption", "method": {"name": "r²SCAN+rVV10 by independent particles, moved to HSE06's gap, without excitons, local fields, phonons or spin–orbit coupling", "program": "dft", "known_error": "In our tests on three crystals of molecules or rare-gas atoms the refractive index was 6 to 9% too high, partly because their relaxed cells are denser than the measured ones."}, "notes": ["Local fields, which are strong in a molecule or a molecular ion, would lower the index most along its bonds, and can halve the birefringence, though they hardly changed a carbonate's.", "The onsets rest on HSE06's gap, which is too narrow in such crystals, and leave out excitons, which lower a real edge and so take back much of that error, or reverse it. In our two tests, that gap lay 0.3 and 0.4 eV above the measured edge of absorption.", "Coordinates of k are in the reciprocal axes of the conventional cell."], "caution": "The crystal's structure or ground state is in some doubt; see the notes after the results.", "structure": {"cell": {"a": 6.988, "b": 7.905, "c": 8.416, "alpha": 79.38, "beta": 84.93, "gamma": 63.55}, "sites": [["C", "2i", 0.0488, 0.3019, 0.3466], ["C", "2i", 0.1322, 0.6242, 0.6046], ["C", "2i", 0.1313, 0.1995, 0.7806], ["C", "2i", 0.1663, 0.0219, 0.747], ["C", "2i", 0.1726, 0.2239, 0.9326], ["C", "2i", 0.2451, 0.8609, 0.8667], ["C", "2i", 0.2499, 0.0633, 0.0505], ["C", "2i", 0.2687, 0.2098, 0.2898], ["C", "2i", 0.2863, 0.883, 0.0178], ["C", "2i", 0.3632, 0.746, 0.1654], ["C", "2i", 0.3734, 0.865, 0.2902], ["H", "2i", 0.0706, 0.3232, 0.6862], ["H", "2i", 0.1342, 0.0088, 0.6275], ["H", "2i", 0.1452, 0.364, 0.9544], ["H", "2i", 0.2936, 0.5574, 0.5628], ["H", "2i", 0.2757, 0.7208, 0.8432], ["H", "2i", 0.311, 0.3121, 0.207], ["H", "2i", 0.3794, 0.1547, 0.3912], ["O", "2i", 0.4093, 0.5766, 0.1978], ["O", "2i", 0.4295, 0.8055, 0.4299], ["N", "2i", 0.3054, 0.049, 0.2102]], "relaxed_in": "r²SCAN+rVV10", "starting_structure": "a measured one from the Crystallography Open Database"}, "values": {"refractive_index_at_long_wavelengths": 1.84, "electronic_permittivity": 3.4, "refractive_index_at_589_nm": 1.93, "refractive_index_at_589_nm_by_polarisation": {"at 18° from a": 1.7, "at 31° from b": 1.92, "at 44° from c": 2.14}, "birefringence_at_long_wavelengths": 0.369, "birefringence_at_589_nm": 0.442, "abbe_number": 9.8, "onset_of_direct_absorption_at_1_per_μm_eV": 2.81, "onset_above_band_gap_eV": 0.09, "onset_of_direct_absorption_at_10_per_μm_eV": 3.01, "direct_absorption_at_589_nm_per_μm": 0, "efficiency_of_an_ideal_solar_cell_0.5_μm_thick_by_direct_absorption_percent": 6.2}, "ground_state": {"method": "r²SCAN+rVV10", "program": "dft", "energy_above_hull_meV_per_atom": 343, "magnetic_order": "none"}, "notes_on_the_results": {"notes": ["Every transition is moved up by 0.77 eV, which makes the least direct gap 2.75 eV, as in HSE06. The band gap in HSE06 is 2.72 eV, and without phonons nothing is absorbed between the two.", "The transition across r²SCAN+rVV10's least direct gap, at a point near k = (0.36, 0.22, 0.46), is weak: its Kane energy 2|p|²/m is 0.02 eV, as a mean over polarisations. The first transition at that point whose mean Kane energy is 1 eV or more lies 1.50 eV higher.", "Some polarisation reaches 1 per μm at 2.76 eV, and each has done so by 3.16 eV. But they don't all reach it at once until 3.36 eV.", "Up to 10 eV, the mean ε₂, smoothed by 0.1 eV, has 7 peaks, of which the lowest in energy and the most prominent are 1.1 at 3.1 eV, 3.9 at 4.3 eV, 4.2 at 5.3 eV and 3.9 at 7.9 eV.", "Sunlight (AM1.5G) offers 3.8 mA/cm² above the band gap of 2.72 eV, of which a film 500 nm thick on a mirror, with no reflection at its front, absorbs 2.8. With only the radiative loss of a perfect absorber with that gap, a film's efficiency would be 6.2%.", "The remaining notes are on the crystal's structure and ground state.", "In our tests on crystals of molecules, so narrow a gap in r²SCAN+rVV10 was typically 25 to 40% narrower than HSE06's, which may itself be too narrow."]}, "run_times": {"this_property": ["HSE06 single point with band energies (42 atoms, 36 k-points, bands at 7 k-points): 34 s on 32 vCPUs (Intel Xeon).", "r²SCAN+rVV10 single point with independent-particle optics (42 atoms, 48 k-points, 169 bands, k·p interpolation between the k-points): 46 s on 16 vCPUs (Intel Xeon).", "r²SCAN+rVV10 single point with independent-particle optics (42 atoms, 48 k-points, 1 k-point for the optics, 55 empty bands): 36 s on 16 vCPUs (Intel Xeon).", "Together these used 40 vCPU-minutes."]}}